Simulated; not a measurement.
{"formula": "La6ZnSe5", "space_group": "C2/m", "property": "orbital make-up of the electronic states", "method": {"name": "r²SCAN+rVV10, with Löwdin's projections of the states", "program": "our DFT code", "known_error": "In our tests on 61 crystals, our DFT code and VASP agreed within 0.05 eV on a centre and 1 point on a share nine times in ten, but another choice of orbitals often changes a share by 10 to 60% of itself, and typically moves a centre by 0.1 eV, or by 0.3 for an early metal's d and 0.7 for a metal's p."}, "notes": ["Our DFT code projects the states on free atoms' orbitals, made orthogonal by Löwdin's method, and our own script averages over energy, so counts and shares are approximate.", "A shell's centre is the mean energy of the middle 80% of its filled states, over all its element's atoms, and its marks are the means around their 10% and 90% points. Its count includes its share of the bonds, so a formally empty shell has one too.", "In our tests against measurement (in arXiv:1505.05245 and arXiv:2007.11150), r²SCAN put the d states of Zn and Cd 1.6 to 3.2 eV too high.", "Energies are from the Fermi level, and states are counted down to −12 eV, or −17 for La 5d, Zn 3d and Se 4p. A shell may have gaps between its marks, so its centre is a mean and needn't be a level. Weight in a distant band can pull a mark far out, and the centre too.", "Densities of states are of both spins, and are converged to about 5%, except beside narrow peaks and in dips. Those at the Fermi level are averaged over about 0.1 eV, so beside a steep edge they take in its tail.", "The rest of the states lies in shells that aren't named, such as most elements' outer s, or in no orbital, as between the atoms. Most metals' empty p shells aren't projected on, so their neighbours' counts and shares take in part of that weight.", "The d shell of La is wide enough to take in part of the neighbours' states, so its weight in the filled states and at the Fermi level can be too high.", "The f shell of La is empty in the free atom, so its count is mixed in from other states, and its weight in the filled states and at the Fermi level depends much on the projection.", "These states are calculated without spin–orbit coupling, which would split Se 4p."], "structure": {"cell": {"a": 7.503, "b": 12.966, "c": 7.472, "beta": 109.51}, "sites": [["La", "4i", 0.2482, 0, 0.7509], ["La", "8j", 0.2515, 0.3343, 0.7516], ["Zn", "2a", 0, 0, 0], ["Se", "2d", 0, 0.5, 0.5], ["Se", "4g", 0, 0.334, 0], ["Se", "4h", 0, 0.1681, 0.5]], "relaxed_in": "r²SCAN+rVV10", "starting_structure": "a calculated one from the Alexandria database"}, "values": {"filled_shells": {"La 5d": {"electrons_per_atom": 2.2, "centre_eV": -2.66, "lower_mark_eV": null, "upper_mark_eV": -0.3}, "La 4f": {"electrons_per_atom": 0.2, "centre_eV": -2.3, "lower_mark_eV": -4.5, "upper_mark_eV": -0.1}, "Zn 3d": {"electrons_per_atom": 9.9, "centre_eV": -7.07, "lower_mark_eV": -7.1, "upper_mark_eV": -7.0}, "Se 4p": {"electrons_per_atom": 4.5, "centre_eV": -4.25, "lower_mark_eV": -5.1, "upper_mark_eV": -3.6}}, "states_at_the_fermi_level_per_eV_per_atom": 0.51, "mean_states_per_eV_per_atom_in_ranges_from_the_fermi_level": {"−1.5 to 0 eV": 0.44, "−0.3 to 0 eV": 0.49, "0 to 0.3 eV": 0.55, "0 to 1.5 eV": 0.93}, "shares_at_the_fermi_level_percent": {"La 5d": 67, "La 4f": 14, "Se 4p": 6, "the rest": 13}, "states_at_the_fermi_level_per_eV_per_atom_of_its_element": {"La 5d": 0.68, "La 4f": 0.14, "Zn 3d": 0.014, "Se 4p": 0.075}}, "ground_state": {"method": "r²SCAN+rVV10", "program": "our DFT code", "energy_above_hull_meV_per_atom": 16, "magnetic_order": "none"}, "notes_on_the_results": {"notes": ["Part of La 5d lies far down, among the s bands, which pull its lower mark down to −7.8 eV, so that isn't given as a value.", "Within 1.5 eV of the Fermi level the density of states, per eV and atom and averaged over about 0.1 eV, is highest (2.94) at the upper end of that range. Unaveraged, it is under 0.002, as in a gap or a very light band, from about −3.33 to −1.38 eV."]}, "run_times": {"this_property": ["Our DFT code, r²SCAN+rVV10 single point with density of states (12 atoms, 180 k-points, 1,210-point k-mesh for the density of states): 76 s on 16 vCPUs (AMD EPYC)."]}}